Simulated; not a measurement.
{"formula": "Sc4Rh3Pd", "space_group": "R-3m", "property": "electric field gradients and quadrupole couplings", "method": {"name": "r²SCAN", "program": "our DFT code", "known_error": "In our tests on 74 crystals, 83 quadrupole couplings of various elements lay typically 10% from the measured ones, and within 25% four times in five, though small ones can be far off."}, "notes": ["The gradients are for atoms at rest. Vzz is the tensor's principal value of largest size. A coupling is the size of eQVzz/h, for the isotope's tabulated quadrupole moment Q (Stone, IAEA, INDC(NDS)-0833, 2021). A site's number counts its element's sites in the structure's order.", "The gradient at Pd is what is left of large parts that cancel. In our repeats of gradients over 0.3 × 10²¹ V/m² that passed our other checks, our DFT code's and VASP's sizes differed by over a quarter at 3 of 36 sites of Pd and 12 of 55 of Pt."], "caution": "Some of these results are doubtful; see the notes after them.", "values": {"sites": {"Sc1": {"Vzz_1e21_V_per_m2": -0.17, "asymmetry": 0.0, "Vzz_axis": "along c (towards a neighbouring Rh)", "isotope": "45Sc", "quadrupole_coupling_size_MHz": 0.903, "highest_NQR_line_MHz": 0.194}, "Sc2": {"Vzz_1e21_V_per_m2": 0.19, "asymmetry": 0.0, "Vzz_axis": "along c (along its bonds to Pd and Rh)", "isotope": "45Sc", "quadrupole_coupling_size_MHz": 0.986, "highest_NQR_line_MHz": 0.211}, "Rh1": {"Vzz_1e21_V_per_m2": 0.86, "asymmetry": 0.0}, "Rh2": {"Vzz_1e21_V_per_m2": -0.04, "asymmetry": 0.0}, "Pd": {"Vzz_1e21_V_per_m2": -0.48, "asymmetry": 0.0, "isotope": "105Pd", "quadrupole_coupling_size_MHz": 7.72, "highest_NQR_line_MHz": 2.32}}}, "structure": {"cell": {"a": 4.571, "c": 22.367}, "sites": [["Sc", "6c", 0, 0, 0.1235], ["Sc", "6c", 0, 0, 0.3736], ["Rh", "3a", 0, 0, 0], ["Rh", "6c", 0, 0, 0.25], ["Pd", "3b", 0, 0, 0.5]], "relaxed_in": "r²SCAN", "starting_structure": "a calculated one from the Alexandria database"}, "ground_state": {"method": "r²SCAN", "program": "our DFT code", "energy_above_hull_meV_per_atom": 16, "magnetic_order": "none"}, "notes_on_the_results": {"notes": ["At Rh1, Rh2 and Pd, a coarser mesh of k-points may change the gradient by up to a quarter, or by 0.04 × 10²¹ V/m² where it is small.", "The remaining notes are on the crystal's structure and ground state.", "Another structure of this formula, one built by analogy with a form of Sc₄NiRh₃, in space group P4/mmm, lies 8 meV per atom below the crystal."]}, "run_times": {"this_property": ["Our DFT code, r²SCAN single point with electric field gradients (8 atoms, 2,916 k-points): 15 s on 16 vCPUs (AMD EPYC).", "Our DFT code, r²SCAN single point with electric field gradients (8 atoms, 1,372 k-points): 23 s on 4 vCPUs (AMD EPYC).", "Together these used 5.5 vCPU-minutes."]}}